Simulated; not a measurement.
{"formula": "AgAuSnSe4", "space_group": "Imma", "property": "optical response and colour of a metal", "method": {"name": "r²SCAN+rVV10", "program": "dft", "known_error": "In our tests on 21 metals, its reflectance near 633 nm missed the measured one by 4 percentage points in the median, but by 19 to 28 in copper, TiN and AuAl₂, and in an earlier test by 38 in VN."}, "notes": ["The spectrum is that of independent particles, without local fields or spin–orbit coupling. The free electrons' damping isn't calculated, but taken as 0.1 eV. The transitions between bands are smeared by 0.1 eV, and their lifetimes, which would smooth peaks and dips, are left out.", "A reflectance is a flat surface's at normal incidence, and the colour is that of its mirror reflection in daylight. They and ε are means over polarisations. The film is free-standing and has that mean ε, and the sunlight is AM1.5G. The sphere is far smaller than the wavelength, and a value for a range is a mean over photon energy. The dip is the lowest clear local minimum from 390 to 750 nm, and its place is only rough.", "The lowest plasmon is taken as the first energy at which ε₁ rises through zero with an ε₂ under 2, or under 5 if that zero is sharp. The strongest peak of energy loss can lie far higher. Over 8 eV ε₁ often grazes zero, so the plasmon can be many eV wide, and another zero could have counted. Its energy hasn't been tested against measurement."], "structure": {"cell": {"a": 8.148, "b": 8.134, "c": 10.379}, "sites": [["Ag", "4e", 0, 0.25, 0.6116], ["Au", "4a", 0, 0, 0], ["Sn", "4c", 0.25, 0.25, 0.25], ["Se", "8h", 0, 0.019, 0.2462], ["Se", "8i", 0.22, 0.25, -0.0027]], "relaxed_in": "r²SCAN+rVV10", "starting_structure": "a calculated one from the Alexandria database"}, "values": {"unscreened_plasma_energy_of_free_electrons_eV": 2.34, "least_unscreened_plasma_energy_over_polarisations_eV": 2.0, "polarisation_of_plasmon_and_onset": "along b", "lowest_plasmon_eV": 16.15, "interband_onset_eV": null, "reflectance_percent": {"450 nm": 28, "550 nm": 28, "633 nm": 32, "650 nm": 32}, "permittivity_at_633_nm": {"ε1": 4.1, "ε2": 7.4}, "dip_in_reflectance": {"wavelength_nm": 410, "reflectance_percent": 25}, "interband_ε2": {"0.5 eV": 27, "0.75 eV": 21, "1 eV": 15, "1.25 eV": 13, "1.5 eV": 9.6, "2 eV": 7.5, "3 eV": 5.0, "5 eV": 8.9}, "colour_CIELAB": {"L*": 61, "a*": 6, "b*": 3, "C*": 7}, "sunlight_absorbed_by_an_opaque_piece_percent": 62, "daylight_through_a_10_nm_film_percent": 53, "width_of_hyperbolic_range_eV": 0.0, "absorption_of_a_small_sphere_in_water_um2_per_um3": {"400 to 700 nm": 15, "700 to 1350 nm": 9.9}, "mean_interband_ε2_from_800_to_2500_nm": 16}, "ground_state": {"method": "r²SCAN+rVV10", "program": "dft", "energy_above_hull_meV_per_atom": 88, "magnetic_order": "none"}, "notes_on_the_results": {"notes": ["The free electrons' plasma energy is 2.34 eV (2.0 along a, 2.7 along b and 2.2 along c). The plasmon is given for light polarised along b, where the crystal conducts best. That polarisation's ε₁ first rises through zero at 1.39 eV, but with an ε₂ of 10 that is too damped to count as a plasmon. The lowest zero that is sharp, or has little loss, is the plasmon at 16.15 eV.", "Up to 8 eV, the mean ε₂ of the transitions between bands has a local peak of 10 at 4.3 eV. For light polarised along b, the ε₂ of the transitions between bands is already over 1 at 0.3 eV, the lowest energy that is looked at, so no onset is given. A clear window, in which it stays under 1 just above the plasmon, is looked for only where the plasmon lies under 5 eV.", "At 633 nm, depending on the polarisation, it reflects 32% along a, 35% along b and 29% along c, a contrast of 6 points.", "Between 0.5 and 5 eV, a small sphere of it in water absorbs with its most prominent peak at 2.24 eV, where its cross-section for each volume is 19 μm² per μm³ and ε is 1.4 + 6.2i for the polarisation that absorbs most. By 5 eV that cross-section has risen further, to 47. The sphere's plasmon needs ε₁ near −3.5 and a small ε₂.", "From 0.39 eV to 1.39 eV, ε₁ is negative for one polarisation and positive for another, and that is the widest of several such stretches. But to count as hyperbolic it has to be larger in size than ε₂ in both, and no such range is 0.05 eV wide. Within that stretch it comes nearest at 0.76 eV, where ε is 2.8 + 19i along a, −7.0 + 22i along b and 4.9 + 24i along c."]}, "run_times": {"this_property": ["r²SCAN+rVV10 single point with independent-particle optics (14 atoms, 192 k-points, 48-point k-mesh for the optics, 213 bands, k·p interpolation between the k-points): 43 s on 16 vCPUs (Intel Xeon)."]}}